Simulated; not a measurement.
{"formula": "MgPd9In2", "space_group": "P4/mmm", "property": "relaxed structure and formation energy", "method": {"name": "r²SCAN", "program": "dft", "known_error": "On alloys and other crystals with few anions or none in our tests, it missed measured formation enthalpies by 0.05 eV per atom and volumes by 1.5% on average. Its competing phases and elements may have used any of our builds. Put on one zero, their energies agreed within 0.13 meV per atom in nine of ten, but about one magnetic run in fifty ended in another state."}, "notes": ["A learned potential took the relaxation's first steps, and DFT finished it. No distortion of lower symmetry was looked for, except any that an order of spins or orbitals brings, so the crystal may be unstable against one.", "The hull is built from a list of measured and predicted phases of these elements, in the same method. Most of those were relaxed by a learned potential and then loosely by DFT, which in a few left the potential's cell as it was.", "In our tests the cohesive energies of 22 transition metals missed by 0.4 eV per atom on average, and a compound carries its elements' errors in proportion.", "The states at the Fermi level are averaged over about 0.1 eV.", "A label such as Pd1 counts that element's sites, in the structure's order.", "The formation energy is relative to hcp Mg, fcc Pd (ferromagnetic in r²SCAN, unlike the real metal; the moments lower that metal by about 10 meV per Pd atom) and tetragonal In.", "Our list of phases has no other structure of this formula, so none was compared."], "structure": {"cell": {"a": 3.977, "c": 11.929}, "sites": [["Mg", "1a", 0, 0, 0], ["Pd", "1c", 0.5, 0.5, 0], ["Pd", "2e", 0, 0.5, 0.5], ["Pd", "2h", 0.5, 0.5, 0.331], ["Pd", "4i", 0, 0.5, 0.1629], ["In", "2g", 0, 0, 0.331]], "relaxed_in": "r²SCAN", "before_relaxation": {"source": "a calculated one from the Alexandria database", "space_group": "P4/mmm", "cell": {"a": 4.015, "c": 12.025}, "sites": [["Mg", "1a", 0, 0, 0], ["Pd", "1c", 0.5, 0.5, 0], ["Pd", "2e", 0, 0.5, 0.5], ["Pd", "2h", 0.5, 0.5, 0.3312], ["Pd", "4i", 0, 0.5, 0.1625], ["In", "2g", 0, 0, 0.3309]]}}, "values": {"formation_energy_eV_per_atom": -0.465, "energy_above_hull_meV_per_atom": 27, "cohesive_energy_eV_per_atom": 4.08, "band_gap_eV": 0.0, "states_at_fermi_level_per_eV_per_atom": 0.87, "unenhanced_sommerfeld_coefficient_mJ_per_K2_per_mol_of_atoms": 2.06, "density_g_per_cm3": 10.66, "volume_Å3_per_atom": 15.72, "magnetic_order": "none", "dimensions_of_bonding": 3, "is_polar": false, "nearest_neighbours_Å": {"Mg–Pd": 2.78, "Pd–Pd": 2.78, "Pd–In": 2.81}, "neighbours": {"Mg": "12 Pd (8 at 2.78 and 4 at 2.81 Å) [cuboctahedron]", "Pd1": "8 Pd at 2.78 Å and 4 Mg at 2.81 Å [cuboctahedron]", "Pd2": "8 Pd (4 at 2.81 and 4 at 2.83 Å) and 4 In at 2.83 Å [cuboctahedron]", "Pd3": "4 In at 2.81 Å and 8 Pd (4 at 2.82 and 4 at 2.83 Å) [cuboctahedron]", "Pd4": "2 Mg at 2.78 Å, 8 Pd (2 at 2.78, 4 at 2.81 and 2 at 2.82 Å) and 2 In at 2.82 Å [cuboctahedron]", "In": "12 Pd (4 at 2.81, 4 at 2.82 and 4 at 2.83 Å) [cuboctahedron]"}, "shortest_distances_of_other_pairs_Å": {"Mg–In": 3.95, "Mg–Mg": 3.98, "In–In": 3.98}, "lowest_mixture_of_other_formulas": [{"formula": "Pd3In", "space_group": "I4/mmm", "share_of_atoms": 0.667, "formation_energy_eV_per_atom": -0.503, "structure_is_from": "the Materials Project"}, {"formula": "MgPd3", "space_group": "I4/mmm", "share_of_atoms": 0.333, "formation_energy_eV_per_atom": -0.471, "structure_is_from": "the Materials Project"}], "energy_above_that_mixture_meV_per_atom": 27}, "notes_on_the_results": {"notes": ["The relaxed crystal is itself among the listed phases, one from Alexandria.", "No lower state came from starting with parallel or opposed spins."]}, "run_times": {"relaxation_and_ground_state": ["The learned potential PET-MAD, first guess at the structure, which DFT may not use (12 atoms): 16 s on 4 vCPUs (AMD EPYC).", "r²SCAN single point, 11 runs (12 atoms): from 17 s (243 k-points, light settings) to 44 s (486 k-points) on 4 vCPUs (Intel Xeon), summing to 5.6 min.", "r²SCAN single point, 2 runs (12 atoms, 243 k-points, spin-polarised, light settings): 10 to 16 s each on 16 vCPUs.", "r²SCAN relaxation, 2 runs (12 atoms): 10 s (196 k-points, 5 steps) and 12 s (486 k-points, 6 steps) on 16 vCPUs.", "r²SCAN single point with band energies (12 atoms, 256 k-points, bands at 126 k-points): 11 s on 16 vCPUs (Intel Xeon).", "Together these used 39 vCPU-minutes."]}}